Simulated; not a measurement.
{"formula": "TaVSb4", "space_group": "Cm", "property": "magnetic ground state among collinear orders", "method": {"name": "r²SCAN", "program": "dft", "known_error": "On metals of V to Ni other than oxides and halides in our tests, it told rightly whether a magnet has a net moment or is an antiferromagnet in 82 of 96, made strong magnets' net moments 14% too large on average, and gave moments to 13 of 22 that have no magnetic order. Its competing phases and elements may have used any of our builds. Put on one zero, their energies agreed within 0.13 meV per atom in nine of ten, but about one magnetic run in fifty ended in another state."}, "notes": ["The moments are spins alone, and a site's is that within a sphere whose radius is about 0.4 of its atom's shortest bond.", "The values with spin–orbit coupling rest on a further run, with no atom moved and the spins started along c. All the others leave it out.", "Plain r²SCAN's moments in the antiferromagnetic metals that we tested were about right where the measured ones are large, but 1 to 2 μB too high where those are about 2 μB or less. Plain r²SCAN also gives moments, small or large, to many metals that have no magnetic order."], "caution": "Some of these results are doubtful; see the notes after them.", "structure": {"cell": {"a": 10.162, "b": 3.648, "c": 8.219, "beta": 120.67}, "sites": [["Ta", "2a", 0, 0, 0], ["V", "2a", 0.3004, 0, 0.3782], ["Sb", "2a", 0.2957, 0, 0.7192], ["Sb", "2a", 0.5585, 0, 0.3037], ["Sb", "2a", 0.7487, 0, 0.0854], ["Sb", "2a", 0.993, 0, 0.6416]], "relaxed_in": "r²SCAN", "starting_structure": "a calculated one from the Open Quantum Materials Database"}, "values": {"magnetic_order": "antiferromagnetic", "kind_of_order_is_decided_in_this_method": false, "net_moment_μB_per_formula_unit": 0.0, "site_moments_μB": {"V": [0.47, -0.47]}, "with_spin_orbit": {"sizes_of_spin_moments_μB": {"V": 0.51}}, "without_it_on_the_same_k_points": {"sizes_of_spin_moments_μB": {"V": 0.46}}, "list_of_orders": [{"order": "the ground state's order (spins opposed in all of the V–V pairs at 3.65 Å and half at 5.40 Å)", "energy_meV_per_magnetic_atom": -0.6}, {"order": "no moments", "energy_meV_per_magnetic_atom": 0}]}, "ground_state": {"method": "r²SCAN", "program": "dft", "energy_above_hull_meV_per_atom": 52}, "notes_on_the_results": {"notes": ["By their coarse meshes of k-points, the list's energies can be several meV off.", "The magnetic order is undecided, since the lowest states are too close to rank with confidence. The values are for one of them. Spins are opposed in all of the V–V pairs at 3.65 Å. The spins form alternating (1 1 −1) layers, 3.3 Å apart. Only some starts reach its moments, and DFT often gives such a metal moments that the real one lacks, so this one's may not be real.", "This is the lowest state found from eight collinear starts. The list's distances and energies, per V, are from rougher runs with fewer k-points, on the structure relaxed from parallel spins. With the full k-points, and relaxed only where that promised a gain, this state lies 0.4 meV per V below the state without moments. Relaxing this order promised next to no gain, so its structure is the one to which the parallel start relaxed."]}}